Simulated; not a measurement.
{"formula": "C16H14N2O10", "space_group": "P-1", "property": "orbital make-up of the electronic states", "method": {"name": "r²SCAN+rVV10, with Löwdin's projections of the states", "program": "our DFT code", "known_error": "In our tests on 61 crystals, our DFT code and VASP agreed within 0.05 eV on a centre and 1 point on a share nine times in ten, but another choice of orbitals often changes a share by 10 to 60% of itself, and typically moves a centre by 0.1 eV, or by 0.3 for an early metal's d and 0.7 for a metal's p."}, "notes": ["Our DFT code projects the states on free atoms' orbitals, made orthogonal by Löwdin's method, and our own script averages over energy, so counts and shares are approximate.", "A shell's centre is the mean energy of the middle 80% of its filled states, over all its element's atoms, and its marks are the means around their 10% and 90% points. Its count includes its share of the bonds, so a formally empty shell has one too.", "Energies are from the valence-band top, and states are counted down to −12 eV. A shell may have gaps between its marks, so its centre is a mean and needn't be a level. Weight in a distant band can pull a mark far out, and the centre too.", "The shares of the highest filled and the lowest empty state are means over any states that are degenerate with them. Those within 0.3 eV can differ, since a flatter band nearby can outweigh that state.", "The rest of the states lies in shells that aren't named, such as most elements' outer s, or in no orbital, as between the atoms."], "caution": "Some of these results are doubtful; see the notes after them.", "structure": {"cell": {"a": 5.668, "b": 5.853, "c": 12.637, "alpha": 85.06, "beta": 83.34, "gamma": 68.71}, "sites": [["C", "2i", -0.0071, 0.1679, 0.2107], ["C", "2i", 0.0291, 0.2825, 0.3902], ["C", "2i", 0.0677, 0.1493, 0.1016], ["C", "2i", 0.0822, 0.2997, 0.2718], ["C", "2i", 0.2316, 0.2653, 0.0523], ["C", "2i", 0.2408, 0.4218, 0.2226], ["C", "2i", 0.3141, 0.4013, 0.1133], ["C", "2i", 0.316, 0.5874, 0.2828], ["H", "2i", 0.1329, 0.9248, 0.753], ["H", "2i", 0.2266, 0.6684, 0.4957], ["H", "2i", 0.2446, 0.1714, 0.6012], ["H", "2i", 0.2884, 0.2491, 0.9675], ["H", "2i", 0.4356, 0.4986, 0.0779], ["H", "2i", 0.4429, 0.2492, 0.7155], ["H", "2i", 0.5135, -0.022, 0.6144], ["O", "2i", 0.2014, 0.1963, 0.4489], ["O", "2i", 0.2128, 0.648, 0.5752], ["O", "2i", 0.1967, 0.6701, 0.3675], ["O", "2i", 0.363, 0.0907, 0.6544], ["O", "2i", 0.4929, 0.357, 0.7635], ["N", "2i", 0.033, -0.0072, 0.9508]], "relaxed_in": "r²SCAN+rVV10", "starting_structure": "a measured one from the Crystallography Open Database"}, "values": {"filled_shells": {"C 2p": {"electrons_per_atom": 2.5, "centre_eV": -5.24, "lower_mark_eV": -9.6, "upper_mark_eV": -1.3}, "H 1s": {"electrons_per_atom": 0.5, "centre_eV": -6.81, "lower_mark_eV": -10.4, "upper_mark_eV": -3.6}, "O 2p": {"electrons_per_atom": 4.7, "centre_eV": -4.39, "lower_mark_eV": -8.6, "upper_mark_eV": -1.6}, "N 2p": {"electrons_per_atom": 3.1, "centre_eV": -4.06, "lower_mark_eV": -8.2, "upper_mark_eV": 0.0}}, "shares_within_0.3_eV_of_the_valence_band_top_percent": {"N 2p": 67, "C 2p": 11, "H 1s": 1, "the rest": 20}, "shares_within_0.3_eV_of_the_conduction_band_bottom_percent": {"C 2p": 53, "N 2p": 37, "O 2p": 8, "the rest": 2}, "shares_of_the_highest_filled_state_percent": {"N 2p": 67, "C 2p": 11, "H 1s": 1, "the rest": 20}, "shares_of_the_lowest_empty_state_percent": {"C 2p": 53, "N 2p": 36, "O 2p": 8, "the rest": 3}}, "ground_state": {"method": "r²SCAN+rVV10", "program": "our DFT code", "energy_above_hull_meV_per_atom": 206, "magnetic_order": "none"}, "notes_on_the_results": {"notes": ["What a shell has below the lowest energy that is counted, as in the 2s bands of N, O and F, is left out, so its count can be short. That limit may run through a band here, so the marks and centres of H 1s may depend on it.", "The remaining notes are on the crystal's structure and ground state.", "Its volume ends 10% smaller and its cell's b ends 10% shorter than in the measured structure from which it began. The calculation leaves out thermal and zero-point expansion.", "In our tests on crystals of molecules, so narrow a gap in r²SCAN+rVV10 was typically 25 to 40% narrower than HSE06's, which may itself be too narrow."]}, "run_times": {"this_property": ["Our DFT code, r²SCAN+rVV10 single point with density of states (42 atoms, 75 k-points, 550-point k-mesh for the density of states): 81 s on 16 vCPUs (AMD EPYC)."]}}